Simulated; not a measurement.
{"material": "amorphous Ta₁₆Zr₁₅La₅Te₆₄ oxide", "nominal_atomic_percent": {"La": 1.64, "O": 67.27, "Ta": 5.24, "Te": 20.95, "Zr": 4.91}, "how_its_cells_were_made": "The learned potential PET-MAD-S 1.6 cooled 6 melts of about 100 atoms (starting temperature 2800 to 3300 K) at 62 to 73 K/ps, with its pressure corrected to DFT's, to 45% of their starting temperature, and then to 300 K in a few ps. VASP, in r²SCAN+rVV10 without spin, then relaxed each glass's atoms and volume at 0 K. Springs kept the hot anions from pairing. So fast a quench leaves more disorder than a real glass has, and the composition may really crystallise or unmix.", "cell": "Number 1 of 6. One cell's values scatter about the glass's.", "atoms_in_the_cell": {"La": 1, "O": 66, "Ta": 5, "Te": 21, "Zr": 5}, "structure": {"method": "A learned potential's quench, last relaxed in r²SCAN+rVV10 by our DFT code.", "cubic_cell_side_angstrom": 11.395, "positions_angstrom": {"La": [[4.36, 4.94, 10.45]], "O": [[7.66, 11.07, 7.86], [3.77, 10.63, 10.2], [0.94, 2.64, 1.45], [9.75, 5.33, 5.58], [4.63, 4.18, 1.86], [3.92, 7.92, 6.58], [5.78, 1.05, 9.12], [5.15, 4.85, 4.67], [2.22, 5.85, 10.86], [3.32, 1.12, 8.1], [3.86, 9.98, 4.39], [5.31, 1.05, 6.0], [4.67, 0.58, 0.57], [3.37, 1.59, 2.65], [0.22, 7.22, 10.86], [3.91, 6.7, 1.2], [6.14, 5.31, 8.76], [10.94, 2.73, 5.16], [10.63, 9.66, 8.07], [8.61, 1.36, 3.4], [7.47, 4.34, 6.62], [2.36, 4.38, 5.78], [4.76, 9.42, 1.43], [9.39, 3.31, 0.32], [6.11, 11.32, 3.49], [1.46, 6.96, 5.52], [8.4, 6.76, 7.76], [10.55, 8.91, 5.35], [10.35, 9.05, 1.1], [1.34, 8.72, 3.51], [4.47, 7.36, 9.54], [11.11, 0.53, 0.02], [1.57, 7.91, 8.54], [6.06, 9.74, 5.83], [9.28, 2.0, 7.14], [9.3, 10.37, 10.22], [3.9, 7.36, 3.95], [2.45, 5.32, 3.24], [2.26, 1.1, 10.92], [2.45, 8.69, 11.38], [4.74, 3.69, 7.2], [11.21, 0.78, 8.86], [6.31, 6.15, 11.22], [11.08, 6.38, 7.68], [6.34, 8.36, 8.06], [8.13, 10.79, 1.35], [10.19, 7.47, 3.21], [1.74, 9.52, 6.23], [8.24, 2.14, 9.57], [8.54, 5.19, 10.05], [7.85, 8.05, 1.79], [9.07, 7.52, 10.53], [6.9, 8.69, 10.89], [3.21, 3.01, 9.52], [0.89, 0.32, 3.26], [7.72, 8.12, 4.59], [10.08, 4.28, 3.02], [11.07, 4.99, 9.88], [0.66, 2.86, 7.61], [2.57, 1.68, 5.74], [6.11, 6.57, 2.7], [8.37, 10.88, 5.16], [5.05, 2.75, 11.12], [7.23, 1.92, 1.0], [6.13, 2.49, 3.53], [2.38, 5.13, 8.37]], "Ta": [[1.12, 6.21, 9.16], [2.75, 8.41, 5.03], [8.74, 9.26, 0.31], [4.14, 1.35, 10.08], [4.49, 5.58, 3.17]], "Te": [[1.21, 5.23, 4.66], [3.62, 0.29, 6.4], [9.36, 5.2, 7.49], [9.37, 3.62, 4.54], [7.26, 1.54, 7.98], [1.99, 7.13, 0.87], [11.05, 1.45, 6.87], [10.09, 5.98, 11.18], [0.67, 2.1, 11.03], [11.14, 10.51, 9.77], [5.78, 5.19, 6.82], [5.65, 9.51, 3.95], [7.75, 3.49, 10.88], [7.93, 9.66, 6.47], [3.35, 10.47, 0.67], [8.3, 6.92, 3.31], [1.61, 1.97, 3.22], [8.89, 1.15, 1.54], [10.91, 9.26, 3.52], [4.47, 8.7, 8.27], [6.96, 1.25, 4.66]], "Zr": [[0.25, 8.37, 6.99], [2.72, 3.22, 7.49], [7.16, 7.01, 9.53], [5.81, 7.7, 0.96], [5.11, 2.21, 1.79]]}}, "density": {"method": "The volume that VASP's r²SCAN+rVV10 gave after the learned potential's quench.", "known_error": "It was 4% from the measured density (root mean square) in 45 oxide glasses and dense films.", "g_per_cm3": 5.88}, "thermal_conductivity": {"method": "Calculated by the harmonic theory of Allen and Feldman, in r²SCAN+rVV10 without spin, by our plane-wave PAW DFT code. That relaxed the cell's atoms again at its volume, to 0.003 eV/Å, and found its force constants by perturbation theory, at 500 eV and Γ. They were interpolated to 4×4×4 wavevectors, with the long-ranged forces of the Born charges. A mode's diffusivity sums its couplings to the others by the heat flux, and we gave that sum's delta function a Gaussian's standard deviation of 1 meV, which is four spacings of the lower half of the modes. The modes have Bose–Einstein statistics, and the structure is frozen at every temperature. Anharmonicity, the long free paths of sound waves, any electrons' heat and a film's interfaces are left out.", "known_error": "It usually reads low, and it failed its check on films. For about 55 bulk oxide glasses at room temperature, it gave a median 0.8 of the measured value, and 0.65 to 1.1 for eight in ten. About a quarter of those were measured as diffusivities, which we multiplied by our own heat capacities. For 19 oxide and nitride films the median was 0.8 too, but that range was 0.5 to 1.6, and it predicted the changes between one laboratory's films no better than assuming none. In–Zn and In–Ga–Zn oxides read 0.45 to 0.75, and no oxide of Hf or Zr could be checked. Other temperatures are nearly unchecked, and the cold values can be much lower still, as Si₃N₄'s was at 100 K.", "at_300_k_w_per_m_k": 0.56, "along_x_y_and_z_at_300_k_w_per_m_k": [0.566, 0.541, 0.572], "by_temperature_w_per_m_k": {"100 K": 0.311, "150 K": 0.407, "200 K": 0.475, "250 K": 0.524, "300 K": 0.56, "400 K": 0.606, "500 K": 0.632, "600 K": 0.647}}, "dielectric_response": {"method": "Perturbation theory in r²SCAN+rVV10 by our DFT code, on a shifted 2×2×2 mesh, with the ions' part from the harmonic modes at Γ. One soft mode can dominate that part in a cell.", "known_error": "These weren't themselves checked against measurements. In 356 oxide cells both constants were a median 2% above those of a method in VASP, whose static constant erred by about 25% against measured oxides. That one was 1.6 to 1.8 times too high for five of nine films with much La or Zr, and only 0.4 to 0.6 of the four highest measured constants, those of Nb₂O₅, SrTa₂O₆, LaLuO₃ and a bismuth borate.", "electronic_dielectric_constant": 4.5, "static_dielectric_constant": 20.2, "mean_born_charges_e": {"La": 4.47, "O": -2.3, "Ta": 6.3, "Te": 4.23, "Zr": 5.44}}, "run_times": ["r²SCAN+rVV10 relaxation, perturbation theory with a field and Allen–Feldman sums in our DFT code (98 atoms): 740 s on 16 vCPUs (AMD EPYC)."]}